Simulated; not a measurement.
{"formula": "CaRuO4", "space_group": "Pbcn", "property": "dielectric response", "method": {"name": "r²SCAN finite displacements for the vibrations and the Born charges, by forces and Berry phases, and HSE06 perturbation theory for the electronic permittivity, at 0 K, in its magnetic order", "program": "dft", "known_error": "In our tests of this method on magnetic insulators in which HSE06 gave a value, most of them with a U, the electronic permittivity was typically 5% from the measured one (12 crystals, whose mean errors reached 10%), and the static one typically 7% (15, many measured at room temperature, whose mean errors reached 21%), but no tested crystal had a moment on a 4d or 5d metal."}, "notes": ["Perturbation theory here doesn't take r²SCAN with spin, so the electronic permittivity is HSE06's, on the same structure.", "The indices and the reflectance, at normal incidence, hold well below the gap and above the vibrations, and the polarisability is by Clausius and Mossotti's relation. A single permittivity is a mean over directions, and the single index and the reflectance follow from the mean electronic permittivity. The principal indices are listed lowest first, and the birefringence is their spread.", "Tensors have x along a and y in the plane of a and b, and a Born tensor is that of the atom at its site's listed position, with a row for each direction of the field. An element's sites are numbered in the structure's order.", "The listed frequencies are harmonic, at Γ and transverse, with each degenerate set given once. Stability away from Γ wasn't calculated.", "The remaining notes are on the crystal's structure and ground state.", "r²SCAN can choose the wrong magnetic order, or give one to a crystal that really has none."], "caution": "Some of these results are doubtful; see the notes after them.", "structure": {"cell": {"a": 5.239, "b": 12.071, "c": 4.989}, "sites": [["Ca", "4c", 0, 0.1454, 0.25], ["Ru", "4c", 0, 0.4151, 0.25], ["O", "8d", 0.2172, 0.4659, 0.514], ["O", "8d", 0.1938, 0.3124, 0.0898]], "relaxed_in": "r²SCAN", "starting_structure": "a calculated one from the Open Quantum Materials Database"}, "values": {"static_permittivity": 30.9, "electronic_permittivity": 4.58, "ionic_permittivity": 26.4, "refractive_index": 2.14, "principal_refractive_indices": [1.967, 2.184, 2.262], "birefringence": 0.294, "reflectance_below_the_gap": 0.132, "electronic_polarisability_Å3_per_formula_unit": 10.3, "static_permittivity_tensor": [[25.0, 0, 0], [0, 10.3, 0], [0, 0, 57.5]], "electronic_permittivity_tensor": [[3.87, 0, 0], [0, 4.77, 0], [0, 0, 5.12]], "born_charges_e": [{"site": "Ca", "mean": 2.76, "tensor": [[3.0, 0, 0.38], [0, 2.83, 0], [0.06, 0, 2.47]]}, {"site": "Ru", "mean": 4.99, "tensor": [[3.74, 0, -0.18], [0, 4.77, 0], [-0.84, 0, 6.44]]}, {"site": "O1", "mean": -1.95, "tensor": [[-1.72, 0.14, -0.54], [-0.04, -1.4, -0.85], [-0.59, -0.73, -2.74]]}, {"site": "O2", "mean": -1.92, "tensor": [[-1.65, 0.76, 0.73], [0.82, -2.4, -0.68], [0.94, -0.56, -1.71]]}], "infrared_active_frequencies_cm-1": [52, 60, 69, 73, 173, 177, 180, 197, 198, 225, 268, 269, 308, 319, 325, 390, 392, 430, 480, 623, 624, 688, 699, 713, 771], "permittivity_that_each_adds": [0.11, 0.34, 13.1, 5.86, 0.55, 2.31, 0.07, 0.03, 0.22, 0.7, 0.01, 0.01, 0.43, 0.57, 0.07, 0.07, 0.06, 0.46, 0.01, 0.04, 0.58, 0.24, 0.29, 0.03, 0.14], "other_optical_frequencies_cm-1": [57, 74, 94, 100, 136, 154, 155, 157, 158, 182, 190, 190, 198, 200, 217, 236, 253, 270, 271, 277, 287, 307, 317, 324, 337, 346, 415, 435, 449, 455, 459, 470, 487, 498, 672, 681, 696, 699, 699, 703, 717, 813, 823, 829], "highest_polar_longitudinal_frequency_cm-1": 835}, "ground_state": {"method": "r²SCAN", "program": "dft", "energy_above_hull_meV_per_atom": 3, "magnetic_order": "antiferromagnetic"}, "notes_on_the_results": {"notes": ["Of the 26.4 that the ions add to the mean permittivity, 13.1 comes from the vibration at 69 cm⁻¹ (kinetic energy 53% O, 34% Ca and 13% Ru), 5.86 from that at 73 cm⁻¹ (65% O and 28% Ca) and 2.31 from that at 177 cm⁻¹ (53% O, 29% Ru and 18% Ca). The lowest vibration that adds 0.1 or more is at 52 cm⁻¹ (60% Ru, 25% O and 15% Ca), and adds 0.11. The polar vibrations' mean frequency, weighted by what each adds and taken over inverse squares, is 80 cm⁻¹.", "The lowest optical vibration's kinetic energy is 60% Ru, 25% O and 15% Ca, and the highest one's 88% O and 12% Ru.", "Where the gap without exact exchange is narrow or closed, as it is here, HSE06's electronic permittivity can be far off.", "The structure's symmetry forbids piezoelectricity.", "For comparison, the crystal was relaxed again and calculated wholly in PBEsol, with a U of 3.5 eV on Ru. Its volume there is 0.8% smaller. That gives a mean electronic permittivity of 6.91 and a static one of 44.9, with the lowest vibration at 51 cm⁻¹. That relaxation, and any run in PBEsol with phonons or Berry phases, count in this record's times, but not in its values.", "The remaining notes are on the crystal's structure and ground state.", "Without a U, the gap in r²SCAN of a compound with moments on an open d shell can be several times too narrow.", "The ground state leaves out spin–orbit coupling, which is strong on Ru, and can change or remove the moments, and with them the order and any gap."]}, "run_times": {"this_property": ["r²SCAN finite-difference Γ-point phonons with their ground state, 2 runs (24 atoms, spin-polarised): 31 min (80 k-points) and 60 min (294 k-points) on 16 vCPUs (AMD EPYC).", "r²SCAN single point with Berry-phase polarisation, 19 runs (24 atoms, 168 k-points, spin-polarised): 2.7 to 4.5 min each on 16 vCPUs (AMD EPYC), summing to 71 min.", "HSE06 single point (24 atoms, 36 k-points, spin-polarised): 92 s on 16 vCPUs (AMD EPYC).", "HSE06 DFPT permittivity and Born charges with their ground state (24 atoms, 36 k-points, spin-polarised): 45 min on 32 vCPUs (AMD EPYC).", "PBEsol+U single point, 4 runs (24 atoms, spin-polarised): from 20 s (18 k-points, light settings) to 28 s (32 k-points) on 4 vCPUs (AMD EPYC), summing to 96 s.", "PBEsol+U single point, 2 runs (24 atoms, spin-polarised): 27 s (128 k-points) and 28 s (144 k-points) on 16 vCPUs (AMD EPYC).", "PBEsol+U search for the lowest filling of the orbitals, 2 runs (24 atoms, 8 k-points, spin-polarised, light settings): 12 s each on 4 vCPUs (AMD EPYC).", "PBEsol+U relaxation (24 atoms, 60 k-points, spin-polarised, 8 steps): 40 s on 16 vCPUs (AMD EPYC).", "PBEsol+U single point with band energies, 3 runs (24 atoms, 144 k-points, spin-polarised): from 27 s (bands at 10 k-points) to 58 s (bands at 103 k-points) on 16 vCPUs (AMD EPYC), summing to 2.1 min.", "PBEsol+U DFPT Γ-point phonons, permittivity and Born charges with their ground state (24 atoms, 144 k-points, 384-point k-mesh for the field's response in a reduced basis, spin-polarised): 44 min on 32 vCPUs (AMD EPYC).", "Together these used 92 vCPU-hours."]}}